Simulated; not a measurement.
{"formula": "La6PdAg", "space_group": "I4/mmm", "property": "optical response and colour of a metal", "method": {"name": "r²SCAN", "program": "dft", "known_error": "In our tests on 21 metals, its reflectance near 633 nm missed the measured one by 4 percentage points in the median, but by 19 to 28 in copper, TiN and AuAl₂, and in an earlier test by 38 in VN."}, "notes": ["The spectrum is that of independent particles, without local fields or spin–orbit coupling. The free electrons' damping isn't calculated, but taken as 0.1 eV. The transitions between bands are smeared by 0.1 eV, and their lifetimes, which would smooth peaks and dips, are left out.", "A reflectance is a flat surface's at normal incidence, and the colour is that of its mirror reflection in daylight. They and ε are means over polarisations. The film is free-standing and has that mean ε, and the sunlight is AM1.5G. The sphere is far smaller than the wavelength, and a value for a range is a mean over photon energy.", "These are the figures of the magnetic order that is given, and can change much with that order. The plasma energy and colour can be far off if the moments are false. r²SCAN misplaces the f levels of La, so the transitions from or to them are unreliable.", "The lowest plasmon is taken as the first energy at which ε₁ rises through zero with an ε₂ under 2, or under 5 if that zero is sharp. The strongest peak of energy loss can lie far higher. Over 8 eV ε₁ often grazes zero, so the plasmon can be many eV wide, and another zero could have counted. Its energy hasn't been tested against measurement.", "The remaining notes are on the crystal's structure and ground state.", "r²SCAN can give a metal moments that are too large, or that the real one lacks, and can choose the wrong order."], "structure": {"cell": {"a": 5.37, "c": 17.778}, "sites": [["La", "4e", 0, 0, 0.25], ["La", "8g", 0, 0.5, 0.1018], ["Pd", "2a", 0, 0, 0], ["Ag", "2b", 0, 0, 0.5]], "relaxed_in": "r²SCAN", "starting_structure": "a calculated one from the Alexandria database"}, "values": {"unscreened_plasma_energy_of_free_electrons_eV": 2.98, "least_unscreened_plasma_energy_over_polarisations_eV": 2.89, "polarisation_of_plasmon_and_onset": "none, as they are those of the mean ε", "lowest_plasmon_eV": 9.71, "interband_onset_eV": null, "reflectance_percent": {"450 nm": 61, "550 nm": 60, "633 nm": 61, "650 nm": 62}, "permittivity_at_633_nm": {"ε1": -6.8, "ε2": 19}, "interband_ε2": {"0.5 eV": 65, "0.75 eV": 46, "1 eV": 40, "1.25 eV": 40, "1.5 eV": 31, "2 eV": 19, "3 eV": 8.9, "5 eV": 4.9}, "plasmonic_quality_−ε1/ε2_at_633_nm": 0.35, "colour_CIELAB": {"L*": 82, "a*": -1, "b*": 0, "C*": 1}, "sunlight_absorbed_by_an_opaque_piece_percent": 37, "daylight_through_a_10_nm_film_percent": 23, "width_of_hyperbolic_range_eV": 0.0, "absorption_of_a_small_sphere_in_water_um2_per_um3": {"400 to 700 nm": 19, "700 to 1350 nm": 4.3}, "mean_interband_ε2_from_800_to_2500_nm": 42}, "ground_state": {"method": "r²SCAN", "program": "dft", "energy_above_hull_meV_per_atom": 43, "magnetic_order": "antiferromagnetic"}, "notes_on_the_results": {"notes": ["The free electrons' plasma energy is 2.98 eV (3.0 across c and 2.9 along c). The mean ε₁ first rises through zero at 0.91 eV, but with an ε₂ of 41 that is too damped to count as a plasmon. The lowest zero that is sharp, or has little loss, is the plasmon at 9.71 eV.", "The mean ε₂ of the transitions between bands is already over 1 at 0.3 eV, the lowest energy that is looked at, so no onset is given. A clear window, in which it stays under 1 just above the plasmon, is looked for only where the plasmon lies under 5 eV.", "The absorption of a small sphere of it in water has no strong, clear peak between 0.5 and 5 eV, but rises to 107 μm² per μm³ by 5 eV. The sphere's plasmon needs ε₁ near −3.5 and a small ε₂.", "From 1.03 eV to 1.27 eV, ε₁ is negative for one polarisation and positive for another, and that is the widest of several such stretches. But to count as hyperbolic it has to be larger in size than ε₂ in both, and no such range is 0.05 eV wide. Within that stretch it comes nearest at 1.19 eV, where ε is −4.5 + 40i across c and 5.3 + 43i along c."]}, "run_times": {"this_property": ["r²SCAN single point with independent-particle optics (8 atoms, 392 k-points, 196-point k-mesh for the optics, 199 bands, k·p interpolation between the k-points, spin-polarised): 8.7 min on 4 vCPUs (AMD EPYC)."]}}